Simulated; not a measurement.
{"formula": "SrYInCl6", "space_group": "P-31c", "property": "electric field gradients and quadrupole couplings", "method": {"name": "r²SCAN+rVV10", "program": "dft", "known_error": "In our tests on 74 crystals, 83 quadrupole couplings of various elements lay typically 10% from the measured ones, and within 25% four times in five, though small ones can be far off."}, "notes": ["The gradients are for atoms at rest. Vzz is the tensor's principal value of largest size. A coupling is the size of eQVzz/h, for the isotope's tabulated quadrupole moment Q (Stone, IAEA, INDC(NDS)-0833, 2021).", "Spin–orbit coupling is left out, which can move the gradients at and beside In. In our tests it moved some heavy elements' by next to nothing, and Bi's in Bi₂Se₃ by over half.", "The remaining notes are on the crystal's structure and ground state.", "The gap of a halide in r²SCAN+rVV10 is typically 25 to 35% too narrow, by our tests."], "caution": "Some of these results are doubtful; see the notes after them.", "values": {"sites": {"Sr": {"Vzz_1e21_V_per_m2": 2.45, "asymmetry": 0.0, "isotope": "87Sr", "quadrupole_coupling_size_MHz": 18.1, "highest_NQR_line_MHz": 3.01}, "Y": {"Vzz_1e21_V_per_m2": 0.66, "asymmetry": 0.0}, "In": {"Vzz_1e21_V_per_m2": 1.01, "asymmetry": 0.0, "isotope": "115In", "quadrupole_coupling_size_MHz": 18.8, "highest_NQR_line_MHz": 3.13}, "Cl": {"Vzz_1e21_V_per_m2": -3.57, "asymmetry": 0.86, "Vzz_axis": "at 82° to its shortest bond (to Y)", "isotope": "35Cl", "quadrupole_coupling_size_MHz": 7.06, "highest_NQR_line_MHz": 3.94}}}, "structure": {"cell": {"a": 7.307, "c": 12.51}, "sites": [["Sr", "2c", "1/3", "2/3", 0.25], ["Y", "2d", "2/3", "1/3", 0.25], ["In", "2b", 0, 0, 0], ["Cl", "12i", 0.0251, 0.3811, 0.6298]], "relaxed_in": "r²SCAN+rVV10", "starting_structure": "a calculated one from the Alexandria database"}, "ground_state": {"method": "r²SCAN+rVV10", "program": "dft", "energy_above_hull_meV_per_atom": 60, "magnetic_order": "none"}, "notes_on_the_results": {"notes": ["By Löwdin's projections, Cl's p orbital along the axis of Vzz holds 1.87 electrons, and the two across it 1.80 each on average. These counts move charge from anions to cations, so they compare only between sites with like neighbours, and to about 0.03 electron. In our tests an imbalance of under 0.2 electron followed the gradient poorly.", "Where the asymmetry is near 1, Vzz's sign and axis say little."]}, "run_times": {"this_property": ["r²SCAN+rVV10 single point with electric field gradients (18 atoms, 75 k-points): 16 s on 16 vCPUs (Intel Xeon).", "r²SCAN+rVV10 single point (18 atoms, 75 k-points): 20 s on 16 vCPUs (Intel Xeon).", "Together these used 9.6 vCPU-minutes."]}}